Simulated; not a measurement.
{"formula": "SrIn2Te2Se2", "space_group": "Cccm", "property": "relaxed structure and formation energy", "method": {"name": "r²SCAN+rVV10", "program": "dft"}, "notes": ["A learned potential took the relaxation's first steps, and DFT finished it. No distortion of lower symmetry was looked for, except any that an order of spins or orbitals brings, so the crystal may be unstable against one.", "The values with spin–orbit coupling rest on a further run, with no atom moved. All the others leave it out.", "The hull is built from a list of measured and predicted phases of these elements, in the same method. Most of those were relaxed by a learned potential and then loosely by DFT, which in a few left the potential's cell as it was.", "Our list of phases has no other structure of this formula, so none was compared.", "The gap in r²SCAN+rVV10 is typically 20 to 30% too narrow, by our tests."], "values": {"formation_energy_eV_per_atom": -1.016, "energy_above_hull_meV_per_atom": 40, "cohesive_energy_eV_per_atom": 3.54, "band_gap_eV": 1.73, "gap_is_direct": false, "least_direct_gap_eV": 2.09, "density_g_per_cm3": 5.31, "volume_Å3_per_atom": 32.64, "magnetic_order": "none", "formation_energy_with_spin_orbit_eV_per_atom": -1.013, "band_gap_with_spin_orbit_eV": 1.66, "least_direct_gap_with_spin_orbit_eV": 2.02, "dimensions_of_bonding": 3, "is_polar": false, "nearest_neighbours_Å": {"In–Se": 2.62, "In–Te": 2.76, "Sr–Te": 3.37}, "neighbours": {"Sr": "4 Te at 3.37 Å and 4 Se at 3.46 Å", "In": "2 Se at 2.62 Å and 2 Te at 2.76 and 2.85 Å [InSe₂Te₂ tetrahedron, angles 98 to 119°]", "Te": "2 In at 2.76 and 2.85 Å (82° apart) and 2 Sr at 3.37 Å", "Se": "2 In at 2.62 Å (79° apart) and 2 Sr at 3.46 Å"}, "shortest_distances_of_other_pairs_Å": {"In–In": 3.33}, "lowest_mixture_of_other_formulas": [{"formula": "In2Te3", "space_group": "Cc", "share_of_atoms": 0.476, "formation_energy_eV_per_atom": -0.42, "structure_is_from": "our own calculations"}, {"formula": "SrIn2Se4", "space_group": "Fddd", "share_of_atoms": 0.333, "formation_energy_eV_per_atom": -1.206, "structure_is_from": "the Materials Project"}, {"formula": "SrSe", "space_group": "Fm-3m", "share_of_atoms": 0.191, "formation_energy_eV_per_atom": -2.388, "structure_is_from": "the Materials Project"}], "energy_above_that_mixture_meV_per_atom": 40}, "structure": {"cell": {"a": 6.984, "b": 11.494, "c": 11.385}, "sites": [["Sr", "4a", 0, 0, 0.25], ["In", "8l", 0.0122, 0.263, 0], ["Te", "8l", 0.2348, 0.9342, 0], ["Se", "8k", 0.25, 0.25, 0.1774]], "relaxed_in": "r²SCAN+rVV10", "before_relaxation": {"source": "a calculated one, made by putting other elements into a structure from the Materials Project or the Crystallography Open Database and relaxing it with the learned potential PET-OMat", "space_group": "Cccm", "cell": {"a": 7.075, "b": 11.696, "c": 11.664}, "sites": [["Sr", "4a", 0, 0, 0.25], ["In", "8l", 0.0127, 0.2653, 0], ["Te", "8l", 0.2291, 0.9328, 0], ["Se", "8k", 0.25, 0.25, 0.1747]]}}, "notes_on_the_results": {"notes": ["Through its 4 Te and 4 Se, Sr shares edges with 2 Sr and 4 In, and corners with 4 Sr and 8 In. Through its 2 Te and 2 Se, In shares edges with 2 Sr and 2 In, and corners with 4 Sr.", "The formation energy is relative to fcc Sr (ferromagnetic in r²SCAN+rVV10, unlike the real metal; the moments lower that metal by about 8 meV per Sr atom), fcc In, trigonal Te and trigonal Se.", "No moments survive from a start with parallel spins.", "The band gap is indirect, from a point near k = (0, 0, 0.39) to a point near k = (0.53, 0, 0). The least direct gap lies at the zone-boundary point k = (0, 1, 0). Here k is in the reciprocal axes of the conventional cell."], "on_the_method": {"known_error": "On compounds with a large volume per atom in our tests, it missed measured formation enthalpies by 0.06 eV per atom and volumes by 1.7% on average. Its competing phases and elements may have used any of our builds. Put on one zero, their energies agreed within 0.13 meV per atom in nine of ten, but about one magnetic run in fifty ended in another state."}}, "run_times": {"relaxation_and_ground_state": ["The learned potential PET-MAD, first guess at the structure, which DFT may not use (14 atoms): 13 s on 4 vCPUs (AMD EPYC).", "r²SCAN+rVV10 single point, 3 runs (14 atoms): from 12 s (18 k-points) to 24 s (96 k-points) on 4 vCPUs (AMD EPYC), summing to 58 s.", "r²SCAN+rVV10 relaxation (14 atoms, 24 k-points, 6 steps): 15 s on 16 vCPUs (AMD EPYC).", "r²SCAN+rVV10 single point with band energies, 3 runs (14 atoms, 24 k-points): from 12 s (bands at 42 k-points) to 15 s (bands at 49 k-points) on 16 vCPUs (AMD EPYC), summing to 42 s.", "r²SCAN+rVV10 single point with band energies (14 atoms, 24 k-points, bands at 6 k-points): 14 s on 4 vCPUs (AMD EPYC).", "r²SCAN+rVV10+SOC single point with band energies (14 atoms, 18 k-points, bands at 11 k-points): 19 s on 16 vCPUs (AMD EPYC).", "Together these used 26 vCPU-minutes."]}}